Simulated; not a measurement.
{"subject": "a clean grain boundary", "material": "W (bcc)", "boundary": "Σ31 (651)[-111] symmetric tilt boundary", "method": "Plane-wave PAW DFT in our DFT code, at 0 K, without vibrations or spin–orbit coupling. The cell is a periodic bicrystal of 62 atoms, with two equivalent boundaries about 13 Å apart. r²SCAN relaxed its atoms (to 0.01 eV/Å, from a shaken start in place of the program's test for saddles) and its third vector, with the other two held at r²SCAN's bulk lattice. The boundary's energy is the bicrystal's excess over the perfect crystal, on the same k-points in the plane. The work of separation is the energy to part one boundary into two faces in the same repeat, so it has no plastic work and no larger reconstruction. The faces are as the cut leaves them, and may keep part of the boundary. r²SCAN relaxed the faces on a coarser mesh, and their energy is on the bicrystal's. The values in PBEsol and RPBE are single points on r²SCAN's structures, scaled evenly to each method's own bulk volume. The bicrystal's mesh has 82 k-points, a Gaussian smearing of 0.15 eV is extrapolated to none, and the smooth cutoff's middle is 450 eV in r²SCAN, 450 eV in PBEsol and 450 eV in RPBE. The search for lower electronic states was on for these energies.", "search": "Potentials only proposed the structures. 3,402 trials, many with annealing, varied the grains' slide and the boundary's number of atoms, in repeats of up to 2 coincidence cells. Most ran on the learned potential NEP89, and the learned potential PET-MAD ranked the best. The first two searches, which were independent, ended on the same energy. r²SCAN relaxed 4 candidates, and this is the lowest that ended soundly, or the simplest within 0.003 J/m² plus 0.7% of it. The cut is the weakest that the potential found among 46 flat and wavy ones, with the two weakest compared in r²SCAN.", "lab_check": "This sort missed its lab check, of clean boundaries in metals. The median of three of our higher-energy boundaries stood for a polycrystal. The energies were measured hot, and ours are at 0 K. Works of separation are unchecked.", "our_tests": "These are of samples from all our crystals. Of 62 boundaries searched again, about three times as long and from other seeds, 4 fell by 3 to 5% in energy and no other by over 1%. In 30, grains 1.7 times as thick changed the energy by 1.3% on average (at most 6.5%), and the excess volume by 0.03 Å (10% of its mean). Relaxing 13 again, with no symmetry and the program's own tolerances and test for saddles, left 12 within 0.5%, while one grain of the other transformed. On six, VASP's r²SCAN was within 3% of our DFT code's in the work of separation, and in the energy within 4%, or 0.003 J/m² for a twin of 0.02.", "geometry": {"relation": "The upper grain is the lower one turned by 180° about the boundary's normal.", "disorientation_deg": 17.9, "lower_grain's_directions": {"x": "[-111]", "y": "[4 -7 11]"}, "r²SCAN_lattice_constants_A": [3.169, 3.169, 3.169], "in_series": ["symmetric tilt about [-111], at 17.9° (the tilt angle, which is 0° on (110))"]}, "boundary_energy_J_m2": {"r²SCAN": 2.353, "PBEsol": 2.272, "RPBE": 2.11}, "work_of_separation_J_m2": {"r²SCAN": 5.09, "PBEsol": 5.26, "RPBE": 4.41}, "agreement": "The methods agree on the sign of the boundary's energy, and span 10% of r²SCAN's value. The methods agree on the sign of the work of separation, and span 17% of r²SCAN's value.", "r²SCAN_plain_faces": {"about": "r²SCAN relaxed the perfect crystal's slab, 14 Å thick or more and in its smallest repeat, at the flat cut on this plane that the potential found weakest. Where the grains' planes differ, it's the mean of their two slabs. The work to those faces is the work of that cleaving less the boundary's energy.", "work_of_cleaving_the_perfect_crystal_J_m2": 7.42, "work_of_separation_to_those_faces_J_m2": 5.07}, "r²SCAN_form": {"about": "A bond joins atoms within 3.83 Å. An atom is disturbed if its nearest shells, of twelve or more atoms, lie, as a root mean square, over a tenth of the shortest bond from their places in either grain. A hole's radius is the distance from its middle to the nearest nucleus. Counts are for one boundary.", "excess_volume_A3_per_A2": 0.26, "repeat_in_coincidence_cells": 1, "repeat's_area_A2": 39.5, "the_boundary's_plane_is": "a glide plane", "disturbed_atoms_per_nm2": 25.3, "net_bonds_missing_per_nm2": 5.1, "bonds_cut_in_separation_per_nm2": 58.2, "shortest_distances_A": {"bicrystal": {"W–W": 2.51}, "bulk": {"W–W": 2.74}}, "roomiest_hole's_radius_A": {"bicrystal": 2.09, "bulk": 1.77}}, "r²SCAN_sites": {"about": "The 11 most disturbed of the boundary's unlike sites, and then the bulk's.", "columns": ["element", "height_over_the_boundary_A", "in_each_repeat", "bonds", "shortest_bond_A", "mean_bond_A", "voronoi_volume_A3", "bader_charge_e"], "rows": [["W", 0.65, 2, 12, 2.51, 2.83, 15.5, -0.14], ["W", 2.53, 2, 13, 2.51, 2.9, 16.0, -0.04], ["W", 0.93, 2, 15, 2.74, 3.11, 18.3, 0.09], ["W", 0.62, 2, 14, 2.69, 2.99, 16.9, -0.04], ["W", 1.84, 2, 14, 2.69, 3.03, 17.5, 0.01], ["W", 1.58, 2, 14, 2.52, 2.95, 16.0, 0.02], ["W", 2.85, 2, 14, 2.69, 2.91, 15.7, 0.02], ["W", 3.04, 2, 14, 2.69, 2.95, 16.3, 0.0], ["W", 4.44, 2, 14, 2.61, 2.92, 15.8, 0.02], ["W", 3.42, 2, 14, 2.73, 2.95, 16.4, 0.01], ["W", 3.92, 2, 14, 2.61, 2.94, 16.0, 0.02], ["W", "bulk", null, 14, 2.74, 2.93, 15.9, 0.0]]}, "r²SCAN_other_forms": [{"repeat_in_coincidence_cells": 1, "boundary_energy_J_m2": 2.379, "excess_volume_A3_per_A2": 0.2}, {"repeat_in_coincidence_cells": 1, "boundary_energy_J_m2": 2.454, "excess_volume_A3_per_A2": 0.27}], "r²SCAN_structure": {"about": "The relaxed bicrystal, in Cartesian Å. One boundary lies at z = 12.74, and the other at about 0.", "cell": [[2.744, 0.0, 0.0], [-0.915, 14.406, 0.0], [0.0, 0.0, 25.474]], "atoms": ["W 1.45 10.80 0.62", "W -0.39 8.21 0.65", "W 0.70 13.47 0.93", "W 0.86 1.88 1.58", "W -0.11 4.43 1.84", "W 1.50 6.80 2.53", "W 0.61 9.39 2.85", "W -0.25 11.93 3.04", "W 2.55 0.09 3.42", "W 1.66 2.72 3.92", "W 0.67 5.22 4.44", "W -0.26 7.79 4.89", "W 1.59 10.35 5.19", "W 0.70 12.89 5.46", "W 0.71 1.04 5.86", "W -0.23 3.60 6.37", "W 1.57 6.16 6.87", "W 0.68 8.72 7.28", "W -0.21 11.26 7.55", "W 1.64 13.82 7.85", "W 1.61 1.98 8.30", "W 0.63 4.49 8.82", "W -0.27 7.11 9.32", "W 1.62 9.67 9.70", "W 0.76 12.22 9.89", "W 0.78 0.41 10.20", "W 2.40 2.78 10.90", "W 1.43 5.32 11.16", "W 0.67 8.14 11.81", "W 1.76 13.40 12.09", "W -0.08 10.81 12.12", "W 0.38 3.60 13.35", "W 2.22 6.19 13.38", "W 1.13 0.94 13.67", "W 0.97 12.52 14.32", "W 1.94 9.98 14.58", "W 0.33 7.61 15.27", "W 1.22 5.02 15.58", "W 2.08 2.47 15.78", "W -0.72 14.32 16.15", "W 0.17 11.69 16.66", "W 1.16 9.18 17.18", "W 2.09 6.62 17.62", "W 0.24 4.06 17.92", "W 1.13 1.52 18.20", "W 1.12 13.36 18.60", "W -0.69 10.80 19.11", "W 0.26 8.25 19.61", "W 1.15 5.68 20.02", "W 2.04 3.14 20.29", "W 0.19 0.59 20.59", "W 0.21 12.43 21.04", "W 1.20 9.92 21.55", "W 2.10 7.29 22.06", "W 0.21 4.73 22.44", "W 1.07 2.19 22.63", "W 1.05 14.00 22.94", "W -0.57 11.63 23.64", "W 0.40 9.09 23.90", "W 1.16 6.26 24.55", "W 0.07 1.01 24.83", "W 1.91 3.60 24.86"]}, "run_times": ["search for the boundary's low forms, on the learned potential NEP89 (in LAMMPS) and the learned potential PET-MAD, 2 runs: 369 to 791 s each on 16 vCPUs (AMD EPYC).", "r²SCAN relaxation of the bulk, in our DFT code (1 atoms): 18 s on 16 vCPUs (AMD EPYC).", "r²SCAN relaxation of one form of the boundary, with single points of it and of the perfect crystal, in our DFT code, 4 runs (62 to 66 atoms): 338 to 558 s each on 16 vCPUs (AMD EPYC, Intel Xeon 6975P-C, Intel Xeon Platinum 8259CL).", "r²SCAN single points of the bicrystal and the perfect crystal, in our DFT code, 3 runs (62 to 64 atoms): 829 to 2,472 s each on 16 vCPUs (Intel Xeon).", "search for the weakest cut, on the learned potential PET-MAD (62 atoms): 51 s on 16 vCPUs (AMD EPYC).", "r²SCAN relaxation and single point of the cleaved cell, in our DFT code, 3 runs (35 to 62 atoms): 448 to 3,055 s each on 16 vCPUs (AMD EPYC 9755, Intel Xeon, Intel Xeon 6975P-C).", "PBEsol relaxation of the bulk, in our DFT code (1 atoms): 13 s on 16 vCPUs (AMD EPYC).", "PBEsol single points of the bicrystal and the perfect crystal, in our DFT code (62 atoms): 369 s on 16 vCPUs (Intel Xeon).", "PBEsol single point of the cleaved cell, in our DFT code (62 atoms): 739 s on 16 vCPUs (AMD EPYC 9755).", "RPBE relaxation of the bulk, in our DFT code (1 atoms): 14 s on 16 vCPUs (AMD EPYC).", "RPBE single points of the bicrystal and the perfect crystal, in our DFT code (62 atoms): 426 s on 16 vCPUs (AMD EPYC 9755).", "RPBE single point of the cleaved cell, in our DFT code (62 atoms): 956 s on 16 vCPUs (Intel Xeon).", "search for the perfect crystal's weakest flat cut, on the learned potential PET-MAD (35 atoms): 34 s on 8 vCPUs (AMD EPYC)."]}